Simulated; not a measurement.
{"formula": "LiMg4PdAu2", "space_group": "R-3m", "property": "optical response and colour of a metal", "method": {"name": "r²SCAN", "program": "dft", "known_error": "In our tests on 21 metals, its reflectance near 633 nm missed the measured one by 4 percentage points in the median, but by 19 to 28 in copper, TiN and AuAl₂, and in an earlier test by 38 in VN."}, "notes": ["The spectrum is that of independent particles, without local fields or spin–orbit coupling. The free electrons' damping isn't calculated, but taken as 0.1 eV. The transitions between bands are smeared by 0.1 eV, and their lifetimes, which would smooth peaks and dips, are left out.", "A reflectance is a flat surface's at normal incidence, and the colour is that of its mirror reflection in daylight. They and ε are means over polarisations. The film is free-standing and has that mean ε, and the sunlight is AM1.5G. The sphere is far smaller than the wavelength, and a value for a range is a mean over photon energy. The dip is the lowest clear local minimum from 390 to 750 nm, and its place is only rough.", "r²SCAN puts the filled d bands of Au too high, so any transitions from them begin too low, in a true metal by some tenths of an eV.", "The lowest plasmon is taken as the first energy at which ε₁ rises through zero with an ε₂ under 2, or under 5 if that zero is sharp. The strongest peak of energy loss can lie far higher. Over 8 eV ε₁ often grazes zero, so the plasmon can be many eV wide, and another zero could have counted. Its energy hasn't been tested against measurement."], "structure": {"cell": {"a": 4.577, "c": 22.451}, "sites": [["Li", "3a", 0, 0, 0], ["Mg", "6c", 0, 0, 0.1291], ["Mg", "6c", 0, 0, 0.3786], ["Pd", "3b", 0, 0, 0.5], ["Au", "6c", 0, 0, 0.2537]], "relaxed_in": "r²SCAN", "starting_structure": "a calculated one from the Alexandria database"}, "values": {"unscreened_plasma_energy_of_free_electrons_eV": 6.07, "least_unscreened_plasma_energy_over_polarisations_eV": 5.26, "polarisation_of_plasmon_and_onset": "across c", "lowest_plasmon_eV": 8.54, "interband_onset_eV": null, "reflectance_percent": {"450 nm": 62, "550 nm": 57, "633 nm": 79, "650 nm": 81}, "permittivity_at_633_nm": {"ε1": -13, "ε2": 7.0}, "dip_in_reflectance": {"wavelength_nm": 520, "reflectance_percent": 51}, "interband_ε2": {"0.5 eV": 110, "0.75 eV": 66, "1 eV": 46, "1.25 eV": 21, "1.5 eV": 13, "2 eV": 6.2, "3 eV": 8.1, "5 eV": 4.2}, "plasmonic_quality_−ε1/ε2_at_633_nm": 1.9, "colour_CIELAB": {"L*": 83, "a*": 15, "b*": 2, "C*": 15}, "sunlight_absorbed_by_an_opaque_piece_percent": 23, "daylight_through_a_10_nm_film_percent": 42, "width_of_hyperbolic_range_eV": 0.0, "absorption_of_a_small_sphere_in_water_um2_per_um3": {"400 to 700 nm": 22, "700 to 1350 nm": 2.3}, "mean_interband_ε2_from_800_to_2500_nm": 47}, "ground_state": {"method": "r²SCAN", "program": "dft", "energy_above_hull_meV_per_atom": 0, "magnetic_order": "none"}, "notes_on_the_results": {"notes": ["The free electrons' plasma energy is 6.07 eV (6.4 across c and 5.3 along c). The plasmon is given for light polarised across c, where the crystal conducts best. With the transitions between bands, the lowest plasmon lies at 8.54 eV, where that polarisation's ε₁ rises through zero and ε₂, with the free electrons' part, is 1.7.", "Up to 8 eV, the mean ε₂ of the transitions between bands has a local peak of 12 at 2.6 eV. For light polarised across c, the ε₂ of the transitions between bands is already over 1 at 0.3 eV, the lowest energy that is looked at, so no onset is given. A clear window, in which it stays under 1 just above the plasmon, is looked for only where the plasmon lies under 5 eV.", "At 633 nm, depending on the polarisation, it reflects 79% across c and 81% along c, a contrast of 2 points.", "Between 0.5 and 5 eV, a small sphere of it in water absorbs with its most prominent peak at 4.24 eV, where its cross-section for each volume is 119 μm² per μm³ and ε is −3.0 + 3.5i for the polarisation that absorbs most. The sphere's plasmon needs ε₁ near −3.5 and a small ε₂."]}, "run_times": {"this_property": ["r²SCAN single point with independent-particle optics (8 atoms, 500 k-points, 97 bands, k·p interpolation between the k-points): 86 s on 4 vCPUs (Intel Xeon)."]}}